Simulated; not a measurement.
{"formula": "Ca2CoGe2", "space_group": "C2/m", "property": "altermagnetism and spin splitting", "method": {"name": "r²SCAN", "program": "dft", "known_error": "Its classing of a given order agreed with a second analysis for all 137 antiferromagnets in our tests, so it is as sure as the calculated order and structure."}, "notes": ["In the calculated order, spins are opposed in half of the Co–Co pairs at 3.21 Å and in all at 4.30 Å. The real crystal's pattern can be another.", "The remaining notes are on the crystal's structure and ground state.", "r²SCAN puts the magnetic metals Cr, Fe and Co too low in energy beside many of their compounds, so one that has been made can seem unstable, most of all where that element is among its competing phases.", "r²SCAN can give a metal moments that are too large, or that the real one lacks, and can choose the wrong order."], "caution": "The crystal's structure or ground state is in some doubt; see the notes after the results.", "values": {"is_altermagnet": false, "largest_spin_moment_within_a_sphere_μB": 1.54}, "structure": {"cell": {"a": 10.848, "b": 4.296, "c": 10.367, "beta": 119.99}, "sites": [["Ca", "4i", 0.002, 0, 0.1713], ["Ca", "4i", 0.1844, 0, 0.6046], ["Co", "4i", 0.2779, 0, 0.1265], ["Ge", "4i", 0.3443, 0, 0.9364], ["Ge", "4i", 0.4966, 0, 0.6268]], "relaxed_in": "r²SCAN", "starting_structure": "a calculated one from the Open Quantum Materials Database"}, "ground_state": {"method": "r²SCAN", "program": "dft", "energy_above_hull_meV_per_atom": 77, "magnetic_order": "antiferromagnetic"}, "notes_on_the_results": {"notes": ["It isn't an altermagnet, since a translation takes one spin's atoms to the other's, which makes the two spins' bands the same at every k-point. None of the orders that were searched is one.", "The remaining notes are on the crystal's structure and ground state.", "In its magnetic order, a distortion shifts atoms by up to 0.04 Å, which is averaged out in the structure that is given."]}}